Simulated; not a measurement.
{"formula": "Sc5MgNi4", "space_group": "P4/mmm", "property": "relaxed structure and formation energy", "method": {"name": "r²SCAN", "program": "dft", "known_error": "On alloys and other crystals with few anions or none in our tests, it missed measured formation enthalpies by 0.05 eV per atom and volumes by 1.5% on average. Its competing phases and elements may have used any of our builds. Put on one zero, their energies agreed within 0.13 meV per atom in nine of ten, but about one magnetic run in fifty ended in another state."}, "notes": ["A learned potential took the relaxation's first steps, and DFT finished it. No distortion of lower symmetry was looked for, except any that an order of spins or orbitals brings, so the crystal may be unstable against one.", "The hull is built from a list of measured and predicted phases of these elements, in the same method. Most of those were relaxed by a learned potential and then loosely by DFT, which in a few left the potential's cell as it was.", "In our tests the cohesive energies of 22 transition metals missed by 0.4 eV per atom on average, and a compound carries its elements' errors in proportion.", "The states at the Fermi level are averaged over about 0.1 eV.", "A label such as Sc1 counts that element's sites, in the structure's order.", "The formation energy is relative to hcp Sc (ferromagnetic in r²SCAN, unlike the real metal; the moments lower that metal by about 40 meV per Sc atom), hcp Mg and ferromagnetic fcc Ni.", "Our list of phases has no other structure of this formula, so none was compared."], "values": {"formation_energy_eV_per_atom": -0.385, "energy_above_hull_meV_per_atom": 5, "cohesive_energy_eV_per_atom": 4.43, "band_gap_eV": 0.0, "states_at_fermi_level_per_eV_per_atom": 0.67, "unenhanced_sommerfeld_coefficient_mJ_per_K2_per_mol_of_atoms": 1.58, "density_g_per_cm3": 4.66, "volume_Å3_per_atom": 17.24, "magnetic_order": "none", "dimensions_of_bonding": 3, "is_polar": false, "nearest_neighbours_Å": {"Sc–Ni": 2.69, "Mg–Mg": 3.15}, "neighbours": {"Sc1": "8 Ni at 2.73 Å and 6 Sc (2 at 3.14 and 4 at 3.15 Å)", "Sc2": "8 Ni (4 at 2.73 and 4 at 2.75 Å) and 6 Sc (1 at 3.10, 1 at 3.14 and 4 at 3.15 Å)", "Sc3": "4 Ni at 2.69 Å, 5 Sc (1 at 3.10 and 4 at 3.15 Å) and 4 Mg at 3.29 Å", "Mg": "4 Mg at 3.15 Å and 8 Sc at 3.29 Å [cuboctahedron]", "Ni1": "8 Sc at 2.73 Å and 6 Ni (1 at 3.14, 4 at 3.15 and 1 at 3.18 Å)", "Ni2": "8 Sc (4 at 2.69 and 4 at 2.75 Å) and 5 Ni (4 at 3.15 and 1 at 3.18 Å)"}, "shortest_distances_of_other_pairs_Å": {"Mg–Ni": 3.92}, "lowest_mixture_of_other_formulas": [{"formula": "ScNi", "space_group": "Pm-3m", "share_of_atoms": 0.64, "formation_energy_eV_per_atom": -0.466, "structure_is_from": "the Materials Project"}, {"formula": "Sc9Mg5Ni4", "space_group": "P4/mmm", "share_of_atoms": 0.36, "formation_energy_eV_per_atom": -0.255, "structure_is_by_analogy": true}], "energy_above_that_mixture_meV_per_atom": 5}, "structure": {"cell": {"a": 3.153, "c": 17.341}, "sites": [["Sc", "1a", 0, 0, 0], ["Sc", "2g", 0, 0, 0.1812], ["Sc", "2g", 0, 0, 0.3601], ["Mg", "1d", 0.5, 0.5, 0.5], ["Ni", "2h", 0.5, 0.5, 0.0905], ["Ni", "2h", 0.5, 0.5, 0.2738]], "relaxed_in": "r²SCAN", "before_relaxation": {"source": "a calculated one from the Alexandria database", "space_group": "P4/mmm", "cell": {"a": 3.191, "c": 17.113}, "sites": [["Sc", "1a", 0, 0, 0], ["Sc", "2g", 0, 0, 0.1848], ["Sc", "2g", 0, 0, 0.3664], ["Mg", "1d", 0.5, 0.5, 0.5], ["Ni", "2h", 0.5, 0.5, 0.0929], ["Ni", "2h", 0.5, 0.5, 0.2796]]}}, "notes_on_the_results": {"notes": ["The relaxed crystal is itself among the listed phases, one from Alexandria.", "No lower state came from starting with parallel or opposed spins."]}, "run_times": {"relaxation_and_ground_state": ["The learned potential PET-OMat, first guess at the structure, which DFT may not use (10 atoms): 11 s on 4 vCPUs (AMD EPYC).", "r²SCAN single point, 11 runs: from 12 s (10 atoms, 50 k-points, spin-polarised) to 46 s (10 atoms, 196 k-points, spin-polarised, light settings) on 4 vCPUs (AMD EPYC), summing to 4.8 min.", "r²SCAN relaxation, 2 runs (10 atoms): 14 s (288 k-points, 6 steps) and 14 s (484 k-points, 4 steps) on 16 vCPUs (AMD EPYC).", "r²SCAN single point with band energies (10 atoms, 324 k-points, bands at 162 k-points): 9 s on 16 vCPUs (AMD EPYC).", "Together these used 30 vCPU-minutes."]}}